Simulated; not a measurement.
{"formula": "Sc2Pd3Sn2", "space_group": "R3m", "property": "barrier to an atom's migration", "of": {"atom": "Pd", "mechanism": "interstitial", "path": "the easiest"}, "method": {"name": "r²SCAN in a supercell, on paths from nudged elastic bands in the learned potential PET-MAD", "program": "The DFT code, with UPET 0.3.1 and ASE 3.30 for the paths", "known_error": ""}, "notes": ["The barrier is the least energy, above the lowest form of one isolated interstitial, at which the hops that were found join into an endless path. The energy to make the interstitial, its binding to other defects, and zero-point motion are left out.", "The supercell has 112 atoms and repeats every 12.9 Å, with the crystal's lattice held. The interstitial is neutral, since the crystal is a metal.", "The potential's own figures, the hops' lengths and the size corrections come from structures that the learned potential PET-MAD relaxed and DFT didn't. The potential was trained on r²SCAN.", "Each energy has its own size correction, for the strain between the defect and its periodic copies, which the potential finds in a cell of 224 atoms.", "The search follows a limited number of forms and hops, and can miss a lower path.", "Fixed settings of the search for hops, unless a run says otherwise: BFGS relaxes the defect's forms to 0.015 eV/Å or for 150 steps, whichever comes first. Each hop is first relaxed halfway along, in up to 5 of the roomiest ways past the atoms in between. Only hops that may bear on a barrier, and a few more, get a band, by one of those ways. Another way gets one only if its middle lies below that band's top, so a lower way can be missed. A band starts with 5 to 9 images between its ends, and has springs of 1 eV/Å² and the improved tangent. FIRE moves it to 0.3 eV/Å or for 25 steps, and then, with its top image climbing and looser limits for the others, to 0.04 eV/Å or for 80 steps. A band that passes a resting place is split there. A top image that hasn't settled is then moved on its own, by BFGS. A hop is given up if its ends relax to other places, if over 0.12 eV/Å is left on its top image, or if an atom jumps over 2.2 Å between images. In a larger cell BFGS relaxes each form and saddle to 0.01 eV/Å or for 110 steps, with a saddle kept from moving along its unstable mode, or along its band if none is found. It counts as lost there if its fastest atom's distance to one of its 4 nearest neighbours changes by over 0.3 Å. Any band still running 120 minutes into the search is stopped, and so is any relaxation at 180 minutes.", "Fixed settings of the denser bands in PET-MAD: up to 12 hops that still have no saddle, and may decide the easiest path or the barrier that was asked for, get such bands from two starts, and keep the lower. Those have 7 to 35 images between their ends, whatever number the run has set, and springs of 5 eV/Å². FIRE moves them whole for up to 250 steps, and only then do their top images climb, by BFGS. They are given up 220 minutes into the search, and in this potential the search's other two limits on time are 180 minutes longer than usual.", "Fixed settings of DFT's correction of a hop: it takes up to 10 quasi-Newton steps, which start from the potential's force constants and move no atom over 0.2 Å. They end once the next is predicted to change the energy by under 0.02 eV, or 0.06 after the last that is allowed, and that change is added. A saddle whose first forces reach 0.15 eV/Å (rms) is also tested by a step off it, if any step is left.", "The values leave out spin–orbit coupling."], "structure": {"cell": {"a": 4.567, "c": 22.297}, "sites": [["Sc", "3a", 0, 0, 0], ["Sc", "3a", 0, 0, 0.4914], ["Pd", "3a", 0, 0, 0.1218], ["Pd", "3a", 0, 0, 0.6206], ["Pd", "3a", 0, 0, 0.8723], ["Sn", "3a", 0, 0, 0.2488], ["Sn", "3a", 0, 0, 0.7443]], "relaxed_in": "r²SCAN", "starting_structure": "a guess, made by putting other elements into another crystal's structure, and relaxing or resizing it with learned potentials"}, "values": {"barrier_eV": 1.81, "path_crosses_the_crystal": "in the ab plane", "hops_calculated_in_DFT": [{"between": "two like interstitial sites", "atoms_move_in_step": false, "atoms_move_by_Å": [3.18, 3.18], "saddle_above_the_lowest_form_eV": 1.81}, {"between": "two like interstitial sites", "length_Å": 4.57, "direction": "along a", "saddle_above_the_lowest_form_eV": 1.82}, {"between": "two like interstitial sites", "atoms_move_in_step": false, "atoms_move_by_Å": [3.29, 3.29], "saddle_above_the_lowest_form_eV": 2.22}], "neighbours_of_the_atom_that_moves_farthest": {"at_the_limiting_saddle": "1 Sc at 2.44 Å and 2 Sn at 2.58 Å", "nearest_other_atom_there": "Pd at 2.93 Å", "nearest_Sc_there_had_they_not_moved": "1.54 Å", "nearest_Sc_when_it_is_on_its_lattice_site": "4 at 2.83 to 2.88 Å"}, "size_correction_in_the_barrier_eV": 0.01, "by_the_learned_potential_alone": {"barrier_eV": 2.05, "energies_along_the_limiting_hop_without_size_correction_eV": [0.0, 0.82, 2.05, 1.44, 0.64, 0.41, 0.73, 1.5, 2.05, 0.85, 0.0], "limiting_hop_bows_by_Å": 0.7}}, "ground_state": {"method": "r²SCAN", "program": "dft", "energy_above_hull_meV_per_atom": 0, "magnetic_order": "none"}, "notes_on_the_results": {"notes": ["As the potential relaxes it, without DFT, the interstitial is at (0.00, 0.00, 0.37), with 4 Sn at 2.73 to 2.84 Å, 4 Sc at 2.84 Å and 6 Pd at 3.16 to 3.29 Å.", "For the interstitial, DFT's energy is that of a structure which the potential relaxed and DFT didn't, since DFT's forces on it were already small.", "In the potential, and before any correction for the cell's size, the limiting hop has a resting place on the way, 1.64 eV below the saddle.", "On the potential's interstitial and saddle, r²SCAN found forces of 0.05 eV/Å (rms). Relaxing the saddle in r²SCAN moved atoms by up to 0.15 Å. That took 1 step for the saddle.", "No barrier is given for all three directions, since the search in the learned potential found no path in all three directions among the hops of up to 6.3 Å that it screened. Longer hops, and paths by way of any but the lowest few resting places, weren't tried.", "In the supercell the potential has 2.05 eV for the saddle that limits its own easiest path, and on the same structures, with no atom moved, a second potential, PET-OMat, has 1.83 eV."]}, "run_times": {"this_property": ["The learned potential PET-MAD, relaxations and nudged elastic bands for an interstitial's hops, then single points of the smaller cell in PET-OMat (113 atoms, at least 3 paths, minima and saddles relaxed again with 225 atoms): 21 min on 16 vCPUs (AMD EPYC).", "The learned potential PET-MAD, finite-difference Hessian to precondition DFT's steps, 4 runs (113 atoms): 1.7 to 1.9 min each on 4 vCPUs (AMD EPYC), summing to 7.1 min.", "r²SCAN single point, 7 runs (113 atoms, 32 k-points): 4.3 to 15 min each on 16 vCPUs, summing to 70 min.", "Together these used 25 vCPU-hours."]}}